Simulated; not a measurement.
{"formula": "MgMnAs2O7", "space_group": "P2_1/c", "property": "magnetic ground state among collinear orders", "method": {"name": "r²SCAN+U (U = 1.7 eV on Mn)", "program": "dft", "known_error": "On oxides and halides with a U in our tests, it told rightly whether a magnet has a net moment or is an antiferromagnet in 158 of 184, missed measured ordered moments by 0.3 μB on average, and gave an order to 10 of 11 that really have none. Its competing phases and elements may have used any of our builds. Put on one zero, their energies agreed within 0.13 meV per atom in nine of ten, but about one magnetic run in fifty ended in another state."}, "notes": ["The moments are spins alone, and a site's is that within a sphere whose radius is about 0.4 of its atom's shortest bond.", "In our tests on oxides of divalent Mn or Ni, the gap in r²SCAN with a U was mostly too narrow, by up to 1.8 eV."], "caution": "Some of these results are doubtful; see the notes after them.", "structure": {"cell": {"a": 7.269, "b": 8.67, "c": 9.561, "beta": 116.77}, "sites": [["Mg", "4e", 0.2413, 0.0632, 0.122], ["Mn", "4e", 0.2587, 0.0556, 0.6253], ["As", "4e", 0.0225, 0.7387, 0.7151], ["As", "4e", 0.4793, 0.7449, 0.0393], ["O", "4e", 0.0048, 0.5814, 0.6087], ["O", "4e", 0.0354, 0.5985, 0.126], ["O", "4e", 0.1462, 0.2472, 0.71], ["O", "4e", 0.2486, 0.6964, 0.8807], ["O", "4e", 0.3561, 0.2461, 0.0393], ["O", "4e", 0.4571, 0.5921, 0.6226], ["O", "4e", 0.4933, 0.0876, 0.3507]], "relaxed_in": "r²SCAN+U (U = 1.7 eV on Mn)", "starting_structure": "a calculated one from the Alexandria database"}, "values": {"magnetic_order": "antiferromagnetic", "kind_of_order_is_decided_in_this_method": true, "net_moment_μB_per_formula_unit": 0.0, "site_moments_μB": {"Mn": [4.21, -4.21]}, "list_of_orders": [{"order": "spins opposed in none of the Mn–Mn pairs at 3.56 Å, all at 5.15 Å and none at 5.41 Å", "energy_meV_per_magnetic_atom": -1.8}, {"order": "the ground state's order (spins opposed in none of the Mn–Mn pairs at 3.56 Å, none at 5.15 Å and all at 5.41 Å)", "energy_meV_per_magnetic_atom": -1.6}, {"order": "spins opposed in all of the Mn–Mn pairs at 3.56 Å, all at 5.15 Å and all at 5.41 Å", "energy_meV_per_magnetic_atom": -1.2}, {"order": "spins opposed in all of the Mn–Mn pairs at 3.56 Å, none at 5.15 Å and none at 5.41 Å", "energy_meV_per_magnetic_atom": -1.1}, {"order": "parallel spins", "energy_meV_per_magnetic_atom": 0}]}, "ground_state": {"method": "r²SCAN+U", "program": "dft", "energy_above_hull_meV_per_atom": 0}, "notes_on_the_results": {"notes": ["By their coarse meshes of k-points, the list's energies can be several meV off.", "Spins are parallel out to 5.15 Å, and opposed in all of the Mn–Mn pairs at 5.41 Å and in all at 5.85 Å. The spins form alternating (1 1 −2) layers, 2.1 Å apart.", "This is the lowest state found from 13 collinear starts. The list's distances and energies, per Mn, are from rougher runs with fewer k-points, on the structure relaxed from parallel spins. With the full k-points, and relaxed only where that promised a gain, this state lies 1.6 meV per Mn below parallel spins. Relaxing this order promised next to no gain, so its structure is the one to which the parallel start relaxed. The order that is lowest in the list has no final run to set against this one, so the pattern of the opposed spins is in doubt. The list leaves out further states, from −0.9 up."]}}